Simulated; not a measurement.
{"defect": "interstitial H", "place": "5.2 Å into the β-Ga₂O₃ from interface 1, β-Ga₂O₃(-201) under amorphous SiO₂", "stack": "amorphous SiO₂ on β-Ga₂O₃(-201)", "series": ["interstitial H in a stack of amorphous SiO₂ on β-Ga₂O₃(-201), by its depth at interface 1, β-Ga₂O₃(-201) under amorphous SiO₂"], "model": "The clean cell has 249 atoms and is 10.6 × 10.6 Å in the plane. It repeats 14 Å of β-Ga₂O₃ and 13 Å of amorphous SiO₂, with no vacuum. The periodic stack has 14 Å of β-Ga₂O₃(-201), at its own lattice, and 13 Å of amorphous SiO₂, with two abrupt interfaces and no hydrogen. The glass was melted and quenched between the crystal's faces, with springs to keep the crystal whole, on the learned potential NEP89, and then annealed on the learned potential PET-MAD, while a restraint kept the layers from polarising along the normal. This one was chosen from 8 that r²SCAN relaxed, by their energies, gaps, built-in fields and odd coordinations. r²SCAN aged it by keeping whichever of 210 local disturbances lowered it, and relaxed its atoms and its period. In r²SCAN its highest filled orbital is a tail state, mostly on one O atom. It is one model of many possible local structures. In HSE06 the clean stack has filled states on O up to 0.4 eV over the crystal's valence edge, which can take a hole from a defect.", "method": "Plane-wave PAW DFT in our DFT code, with waves that fade out about a cutoff of 510 eV and end at 561, the one k-point (¼, ¼, ¼) and 0.01 eV of Gaussian smearing. The meta-GGA r²SCAN and the screened hybrid HSE06 each relaxed all the atoms, at a fixed lattice. The learned potential PET-MAD, which knows no charge, relaxed 112 starts near this site and proposed 32 forms. Rough neutral single points, and then the relaxed states' orbitals, suggested which charges could be stable with the Fermi level between about -0.2 and 4.4 eV on HSE06's scale below. No charge past ±4 was tried, nor past ±2 in a cell that differs from the clean one only by an O atom or an added H. r²SCAN relaxed the likeliest forms, and some that were built by rule, with the charge +1, 0 or −1. In each charge that it held, it also relaxed any new form among the lowest two that another learned potential found from those forms and 32 or more distortions. That search had two rounds, whose starts and forms are counted together, repeats included. The second had more and other distortions, and handed up to twice as many forms to r²SCAN. HSE06 relaxed the lowest of them and further starts, with the charge +1, 0 or −1. Each charge's lowest state was then solved again, in every functional, with a free spin and a search for lower electronic states. A charge counts only if it stays at the defect. Its periodic images are removed by this study's own solution of Komsa and Pasquarello's model, with a Gaussian charge and a fitted dipole between layers of calculated permittivity, lined up at the far atoms. As a check, HSE06 relaxed each state again in a cell of twice the area, without that search. A layer's band edges are calculated apart, in the same functional on a k-mesh, and lined up by the potential at its inner atoms. They are the bulk material's, and lack a thin layer's confinement, though a monolayer's are those of the lone sheet. A crystal's have r²SCAN's shift from spin–orbit coupling, which nothing else has, and a glass's lie in the tails of its bands. No energy has vibrations or temperature.", "known_errors": "Against 10 measured levels of dangling bonds at Si and SiC under SiO₂, HSE06 was 0.58 eV off on average (28% of the gap). That failed our check, as it did no better between like cases than predicting no change. On Si its +1/0 levels were on average 0.31 eV too low (28%), and its 0/−1 levels 0.13 eV too high (12%). On SiC those of a C adatom over a second-layer C, which may not be the measured centre, were 2.01 eV too high (62%). Against 46 measured levels of main-group defects in bulk crystals, placed in the middle of such stacks' channels, HSE06 gave a value for 43, and was 0.13 eV off on average (7% of the gap). That missed our marks, but beat predicting no change between like cases. Against 24 measured levels of transition metals placed likewise, HSE06 was 0.18 eV off on average (13% of the gap). That passed our check. Against 9 measured levels in insulators, which are less surely assigned, HSE06 gave a value for 7, and was 0.54 eV off on average (8% of the insulator's calculated gap), mostly too low. That missed our marks, but beat predicting no change between like cases. Against 36 measured valence offsets at insulators, HSE06 was 0.73 eV off on average (36% of their size), mostly too low. That missed our marks, but beat predicting no change between like cases. HSE06's isotropic hyperfine couplings were a median of 22% from 9 measured ones. That missed our marks, but beat predicting no change between like cases. This stack's HSE06 barrier for holes from β-Ga₂O₃ into amorphous SiO₂, as a mean over its interfaces, is 0.39 eV (39%) under the median of 3 laboratories' measurements, which span 0.8 eV. A 4×4 k-mesh moved r²SCAN's formation energies of seven defects by up to 0.03 eV (about 1%) in a stack on Si that is 12 Å wide, and a Si vacancy's by 0.18 eV (about 5%) in one of 11 Å. The search for forms had one round unless the method says two, and it can miss a lower one, above all in a glass. After one round, a harder search put some charge over 0.1 eV lower in r²SCAN in 18 of 70 random defects, by 0.55 eV on average (19% of those formation energies) and up to 1.3. After two, a third round did so in 8 of 50 others, by 0.47 eV on average (23% of those formation energies) and up to 1.0. A state with fewer than two unpaired electrons had our DFT code's light search for lower electronic states, and its standard one lowered none of 180 such states. In 139 defects, VASP's r²SCAN levels on the same structures differed by 0.02 eV on average (0.8% of the first layer's HSE06 gap).", "notes": ["In HSE06's charge 0 the H is no atom or hydride, but still a proton on an anion, and each electron beyond charge +1 lies on the stack's own atoms beside it.", "In charge +1 it lies 4.2 Å into the β-Ga₂O₃ from interface 1, β-Ga₂O₃(-201) under amorphous SiO₂.", "At a level outside the gap of β-Ga₂O₃, one of the two charges would in time give its carrier to those bands. It stays at the defect here, since this thin cell's gap is wider or its own atoms hold it."], "conventions": "Edges, levels and orbitals count from each functional's own valence edge of β-Ga₂O₃, where that layer comes nearest to the defect. A formation energy has the Fermi level there, and exchanges atoms with H₂ molecules. Atoms keep their numbers in the clean stack. The near atoms' places count from the defect's centre, with z across the layers. Each is at its periodic image nearest that, so a bond may cross the cell's edge. An IAO charge is an atom's charge in our DFT code's intrinsic atomic orbitals. A distortion includes any shift of whole layers against each other, which so small a cell can exaggerate.", "band_edges_eV": {"HSE06": {"β-Ga₂O₃": {"valence": 0.0, "conduction": 4.19}, "amorphous SiO₂": {"valence": -0.82, "conduction": 6.65}}, "HISS": {"β-Ga₂O₃": {"valence": 0.0, "conduction": 5.35}, "amorphous SiO₂": {"valence": -0.86, "conduction": 7.68}}, "TASK": {"β-Ga₂O₃": {"valence": 0.0, "conduction": 4.22}, "amorphous SiO₂": {"valence": -0.92, "conduction": 7.58}}, "r²SCAN": {"β-Ga₂O₃": {"valence": 0.0, "conduction": 3.02}, "amorphous SiO₂": {"valence": -0.83, "conduction": 5.53}}, "G₀W₀ from HSE06, in the bulk crystal, on HSE06's scale, with no like correction to the defect's levels": {"known_error": "G₀W₀'s edges aren't shown to be better than the hybrids'. It has no vertex terms or vibrations, its gap of Si is 1.41 eV, or 26% over the 1.12 measured at room temperature, and a start from r²SCAN made seven crystals' gaps 6 to 15% narrower.", "β-Ga₂O₃": {"valence": -1.09, "conduction": 4.38}}}, "lowest held charges as the Fermi level rises through the gap of β-Ga₂O₃": {"HSE06": ["+1", "−1"], "HISS": ["+1", "−1"], "TASK": ["+1", "−1"], "r²SCAN": ["+1"]}, "charge_transition_levels": [{"charges": "+1/0", "eV": {"HSE06": 4.96, "HISS": 5.89, "TASK": 4.48, "r²SCAN": 3.95}, "against β-Ga₂O₃": {"over the conduction edge": ["HSE06", "HISS", "TASK", "r²SCAN"]}, "in_HSE06": {"both_charges_can_be_the_lowest": false, "mass_weighted_distortion_angstrom_root_u": 7.3, "note": "The two charges differ in their bonds, so the distortion and any relaxation energy include that rebonding, which may have a barrier.", "from the edges of β-Ga₂O₃, eV": {"over_valence": 4.96, "under_conduction": -0.76}, "from the edges of amorphous SiO₂, eV": {"over_valence": 5.78, "under_conduction": 1.69}, "at the fixed atoms of charge 0": {"vertical_level_eV": 3.1, "relaxation_energy_eV": 1.86}, "eV in a cell of twice the area": 4.94}}, {"charges": "+1/−1", "eV": {"HSE06": 4.05, "HISS": 4.76, "TASK": 3.39, "r²SCAN": 3.12}, "against β-Ga₂O₃": {"in the gap": ["HSE06", "HISS", "TASK"], "over the conduction edge": ["r²SCAN"]}, "in_HSE06": {"both_charges_can_be_the_lowest": true, "mass_weighted_distortion_angstrom_root_u": 7.5, "note": "The two charges differ in their bonds, so the distortion and any relaxation energy include that rebonding, which may have a barrier.", "from the edges of β-Ga₂O₃, eV": {"over_valence": 4.05, "under_conduction": 0.15}, "from the edges of amorphous SiO₂, eV": {"over_valence": 4.87, "under_conduction": 2.6}, "eV in a cell of twice the area": 4.05}}, {"charges": "0/−1", "eV": {"HSE06": 3.13, "HISS": 3.63, "TASK": 2.3, "r²SCAN": 2.29}, "against β-Ga₂O₃": {"in the gap": ["HSE06", "HISS", "TASK", "r²SCAN"]}, "in_HSE06": {"both_charges_can_be_the_lowest": false, "mass_weighted_distortion_angstrom_root_u": 3.7, "note": "The two charges differ in their bonds, so the distortion and any relaxation energy include that rebonding, which may have a barrier.", "from the edges of β-Ga₂O₃, eV": {"over_valence": 3.13, "under_conduction": 1.06}, "from the edges of amorphous SiO₂, eV": {"over_valence": 3.96, "under_conduction": 3.52}, "at the fixed atoms of charge −1": {"vertical_level_eV": 0.92, "relaxation_energy_eV": 2.21}, "eV in a cell of twice the area": 3.15}}], "U = E(q+1) + E(q−1) − 2E(q), in eV, by q": {"0": {"HSE06": -1.82, "HISS": -2.26, "TASK": -2.18, "r²SCAN": -1.66}}, "charge_states": [{"charge": "+1", "formation_energy_eV": {"HSE06": -3.2, "HISS": -3.91, "r²SCAN": -2.26}, "in_HSE06": {"net_spin_moment_mu_B": 0, "atoms": [{"atom": "H250", "bonds_angstrom": {"O103": 0.963}, "iao_charge": 0.38}, {"atom": "Ga48", "bonds_angstrom": {"O121": 1.864, "O145": 1.897, "O125": 1.9, "O110": 2.019, "O112": 2.142}, "iao_charge": 1.15, "iao_charge_in_the_clean_stack": 1.14}, {"atom": "O103", "bonds_angstrom": {"H250": 0.963, "Ga42": 1.887, "Ga47": 2.155}, "bond_angles_degrees": [102.0, 113.5, 131.6], "iao_charge": -0.68, "iao_charge_in_the_clean_stack": -0.78}], "new_bonds_angstrom": {"O103–H250": 0.96}, "broken_bonds_angstrom": {"Ga48–O103": 2.37}, "largest_move_of_a_host_atom_angstrom": {"within 5 Å": 0.23, "beyond": 0.06}, "included_correction_for_periodic_images_eV": 0.05, "near_atoms_angstrom": {"O75": [-0.27, 0.51, -0.78], "Ga37": [-1.43, 1.72, -0.04], "Ga32": [-0.92, -0.98, -1.87], "Ga41": [0.14, -2.1, 0.98], "O70": [0.27, -2.22, -0.86], "Ga31": [1.29, 1.11, -1.85], "O108": [1.16, 1.13, 1.97], "Ga45": [2.33, -0.02, 1.07], "O64": [2.47, -0.12, -0.8], "O102": [-0.89, -1.16, 2.32], "O94": [1.79, -1.66, 1.64], "O113": [-1.55, 1.73, 1.84], "O79": [-2.46, -1.56, -0.77], "O61": [0.87, -0.63, -2.88], "Ga46": [-0.4, 0.68, 3.01], "O73": [1.92, 2.64, -0.82], "Ga47": [-2.75, -1.49, 3.14], "O103": [-3.11, -3.11, 1.76], "H250": [-3.68, -2.87, 1.02], "Ga42": [-1.94, -4.35, 0.95], "O112": [4.55, -2.33, 1.84], "O125": [-4.44, -1.91, 3.79], "O121": [3.93, -4.04, 3.79], "Ga48": [-4.96, -3.62, 3.16], "O145": [-3.82, -4.67, 4.26], "O110": [-5.31, -5.09, 1.82]}}, "change of HSE06's formation energy in a cell of twice the area, eV": 0.01, "higher_forms_without_the_electronic_search": {"r²SCAN": [{"eV_higher": 0.29, "net_spin_moment_mu_B": 0, "new_bonds_angstrom": {"O79–H250": 0.99}}, {"eV_higher": 0.39, "net_spin_moment_mu_B": 0, "new_bonds_angstrom": {"O75–H250": 0.98}}, {"eV_higher": 0.62, "net_spin_moment_mu_B": 0, "new_bonds_angstrom": {"Ga42–O132": 1.95, "O66–H250": 0.98}, "broken_bonds_angstrom": {"Ga42–O66": 3.02}}, {"eV_higher": 0.9, "net_spin_moment_mu_B": 0, "new_bonds_angstrom": {"Ga56–O245": 2.08, "O70–H250": 0.98}, "broken_bonds_angstrom": {"Ga26–O70": 2.63, "Ga56–O102": 2.8}}, {"eV_higher": 1.07, "net_spin_moment_mu_B": 0, "new_bonds_angstrom": {"O66–H250": 1.0}, "broken_bonds_angstrom": {"Ga27–O66": 2.63}}]}}, {"charge": "0", "formation_energy_eV": {"HSE06": 1.76, "HISS": 1.98, "r²SCAN": 1.68}, "in_HSE06": {"net_spin_moment_mu_B": 1, "atoms": [{"atom": "H250", "bonds_angstrom": {"O75": 1.002}, "iao_charge": 0.32}, {"atom": "Ga41", "bonds_angstrom": {"O97": 1.845, "O94": 1.87, "O70": 1.968, "O102": 2.042}, "bond_angles_degrees": [93.5, 97.8, 98.5, 106.1, 108.0, 146.8], "iao_charge": 0.87, "iao_charge_in_the_clean_stack": 1.14}], "new_bonds_angstrom": {"O75–H250": 1.0}, "largest_move_of_a_host_atom_angstrom": {"within 5 Å": 0.2, "beyond": 0.11}, "hirshfeld_spins": {"Ga41": 0.28, "H250": 0.09, "O75": 0.08, "O70": 0.07}, "hyperfine_couplings_MHz": [{"atom": "Ga41", "isotope": "Ga-69", "isotropic": 2383.2, "principal_values": [2329.6, 2331.8, 2488.2]}, {"atom": "O102", "isotope": "O-17", "isotropic": -131.5, "principal_values": [-149.9, -122.4, -122.2]}, {"atom": "O70", "isotope": "O-17", "isotropic": -127.5, "principal_values": [-148.2, -117.4, -117.0]}, {"atom": "O75", "isotope": "O-17", "isotropic": -123.8, "principal_values": [-144.9, -113.4, -113.1]}], "localised_orbitals": [{"eV": 3.6, "spin": "up", "filling": 1.0, "share_on_the_near_atoms": 0.78, "largest_shares": {"Ga41": 0.2, "H250": 0.2, "O102": 0.08, "O70": 0.08}}], "included_correction_for_periodic_images_eV": -0.01, "near_atoms_angstrom": {"H250": [0.0, 0.0, 0.0], "O75": [-0.33, 0.55, -0.77], "Ga41": [0.12, -2.02, 0.99], "Ga37": [-1.56, 1.79, 0.03], "Ga32": [-0.94, -1.11, -1.98], "O70": [0.29, -2.29, -0.96], "O64": [2.43, -0.15, -0.78], "O108": [1.12, 1.09, 2.03], "Ga45": [2.3, -0.09, 1.13], "Ga31": [1.36, 1.09, -1.92], "O102": [-0.96, -1.18, 2.51], "O113": [-1.57, 1.74, 1.88], "O79": [-2.46, -1.59, -0.83], "O94": [1.83, -1.76, 1.68], "O61": [0.85, -0.63, -2.88], "Ga46": [-0.47, 0.66, 3.13], "O73": [1.89, 2.61, -0.85], "O97": [-0.37, -3.74, 1.44]}}, "change of HSE06's formation energy in a cell of twice the area, eV": 0.0}, {"charge": "−1", "formation_energy_eV": {"HSE06": 4.9, "HISS": 5.61, "r²SCAN": 3.97}, "in_HSE06": {"net_spin_moment_mu_B": 0, "atoms": [{"atom": "H250", "bonds_angstrom": {"Ga41": 1.533}, "iao_charge": -0.15}], "new_bonds_angstrom": {"Ga41–H250": 1.53}, "largest_move_of_a_host_atom_angstrom": {"within 5 Å": 0.42, "beyond": 0.12}, "localised_orbitals": [{"eV": 1.47, "spin": "both", "filling": 1.0, "share_on_the_near_atoms": 0.86, "largest_shares": {"H250": 0.34, "O75": 0.15, "O102": 0.14, "O70": 0.07}}], "included_correction_for_periodic_images_eV": 0.04, "near_atoms_angstrom": {"H250": [-0.42, -0.58, 0.62], "O75": [-0.34, 0.63, -1.05], "Ga37": [-1.44, 1.68, -0.03], "Ga41": [0.07, -2.0, 0.95], "Ga32": [-0.91, -1.02, -1.89], "Ga45": [2.26, -0.08, 1.11], "O70": [0.32, -2.32, -0.99], "Ga31": [1.3, 1.1, -1.9], "O64": [2.43, -0.15, -0.78], "O108": [1.11, 1.07, 2.06], "O113": [-1.56, 1.71, 1.85], "O94": [1.79, -1.76, 1.66], "O79": [-2.47, -1.58, -0.83], "O61": [0.9, -0.65, -2.93], "O102": [-1.03, -1.23, 2.7], "Ga46": [-0.49, 0.61, 3.12], "O73": [1.9, 2.63, -0.85]}}, "change of HSE06's formation energy in a cell of twice the area, eV": 0.02, "higher_forms_without_the_electronic_search": {"r²SCAN": [{"eV_higher": 0.43, "net_spin_moment_mu_B": 0, "new_bonds_angstrom": {"Ga37–H250": 1.74, "Ga38–H250": 1.72}}, {"eV_higher": 0.65, "net_spin_moment_mu_B": 0, "new_bonds_angstrom": {"Ga38–H250": 1.68, "Ga39–H250": 1.71}}, {"eV_higher": 0.9, "net_spin_moment_mu_B": 0, "new_bonds_angstrom": {"Ga42–H250": 1.57, "Ga57–O103": 1.98}, "broken_bonds_angstrom": {"Ga57–O185": 2.36}}, {"eV_higher": 1.53, "net_spin_moment_mu_B": 0, "new_bonds_angstrom": {"Ga40–H250": 1.62, "Ga41–H250": 1.58}}, {"eV_higher": 1.63, "net_spin_moment_mu_B": 0, "new_bonds_angstrom": {"Ga36–H250": 1.62, "Ga42–H250": 1.68}}, {"eV_higher": 2.08, "net_spin_moment_mu_B": 0, "new_bonds_angstrom": {"Ga26–H250": 1.49}, "broken_bonds_angstrom": {"Ga26–O66": 2.68, "Ga26–O70": 2.78}}]}}], "agreement_of_the_functionals": {"formation_energies_of_one_sign": "3 of 3"}, "run_times": ["r²SCAN relaxation in our DFT code (249 atoms): 51 s on 16 vCPUs (AMD EPYC).", "search of the defect's forms with the learned potential PET-MAD, 2 runs (250 atoms): 459 to 612 s each on 16 vCPUs (AMD EPYC).", "r²SCAN single point with a search for lower states in our DFT code (249 atoms): 101 s on 16 vCPUs (AMD EPYC).", "r²SCAN rough single points on the proposed forms in our DFT code, 6 runs (250 atoms): 110 to 239 s each on 16 vCPUs (AMD EPYC, AMD EPYC 9755, Intel Xeon, Intel Xeon 6975P-C).", "r²SCAN relaxation in our DFT code, 25 runs (250 atoms): 11 to 22 s each on one H100.", "relaxations with a learned potential, and not DFT, 6 runs (250 atoms): 6 to 16 s each on one shared H100.", "r²SCAN single point with a search for lower states in our DFT code, 3 runs (250 atoms): 12 to 15 s each on one H100.", "HSE06 relaxation in our DFT code (249 atoms): 293 s on 16 vCPUs (AMD EPYC).", "HSE06 single point with a search for lower states in our DFT code (249 atoms): 37 s on one H200.", "HSE06 relaxation in our DFT code, 6 runs (250 to 499 atoms): 16 to 62 s each on one H100.", "HSE06 single point with a search for lower states in our DFT code, 5 runs (250 atoms): 35 to 58 s each on one H100.", "HISS single point with a search for lower states in our DFT code, 4 runs (249 to 250 atoms): 50 to 98 s each on one H100.", "TASK single point with a search for lower states in our DFT code, 3 runs (250 atoms): 12 to 20 s each on one H100.", "TASK single point with a search for lower states in our DFT code (249 atoms): 143 s on 16 vCPUs (AMD EPYC).", "HSE06 relaxation in our DFT code (498 atoms): 26 s on one H200."]}